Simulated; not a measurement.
{"formula": "HfCuGaAl", "space_group": "Pmmm", "property": "optical response and colour of a metal", "method": {"name": "r²SCAN", "program": "dft", "known_error": "In our tests on 21 metals, its reflectance near 633 nm missed the measured one by 4 percentage points in the median, but by 19 to 28 in copper, TiN and AuAl₂, and in an earlier test by 38 in VN."}, "notes": ["The spectrum is that of independent particles, without local fields or spin–orbit coupling. The free electrons' damping isn't calculated, but taken as 0.1 eV. The transitions between bands are smeared by 0.1 eV, and their lifetimes, which would smooth peaks and dips, are left out.", "A reflectance is a flat surface's at normal incidence, and the colour is that of its mirror reflection in daylight. They and ε are means over polarisations. The film is free-standing and has that mean ε, and the sunlight is AM1.5G. The sphere is far smaller than the wavelength, and a value for a range is a mean over photon energy. The dip is the lowest clear local minimum from 390 to 750 nm, and its place is only rough.", "r²SCAN puts the filled d bands of Cu too high, so any transitions from them begin too low, in a true metal by some tenths of an eV.", "The lowest plasmon is taken as the first energy at which ε₁ rises through zero with an ε₂ under 2, or under 5 if that zero is sharp. The strongest peak of energy loss can lie far higher. Over 8 eV ε₁ often grazes zero, so the plasmon can be many eV wide, and another zero could have counted. Its energy hasn't been tested against measurement."], "values": {"unscreened_plasma_energy_of_free_electrons_eV": 5.28, "least_unscreened_plasma_energy_over_polarisations_eV": 4.9, "polarisation_of_plasmon_and_onset": "along b", "lowest_plasmon_eV": 16.4, "interband_onset_eV": null, "reflectance_percent": {"450 nm": 52, "550 nm": 48, "633 nm": 48, "650 nm": 49}, "permittivity_at_633_nm": {"ε1": 4.3, "ε2": 18}, "dip_in_reflectance": {"wavelength_nm": 570, "reflectance_percent": 47}, "interband_ε2": {"0.5 eV": 20, "0.75 eV": 20, "1 eV": 21, "1.25 eV": 19, "1.5 eV": 17, "2 eV": 17, "3 eV": 17, "5 eV": 11}, "colour_CIELAB": {"L*": 75, "a*": 1, "b*": -3, "C*": 3}, "sunlight_absorbed_by_an_opaque_piece_percent": 45, "daylight_through_a_10_nm_film_percent": 25, "width_of_hyperbolic_range_eV": 0.0, "absorption_of_a_small_sphere_in_water_um2_per_um3": {"400 to 700 nm": 13, "700 to 1350 nm": 6.8}, "mean_interband_ε2_from_800_to_2500_nm": 20}, "structure": {"cell": {"a": 3.921, "b": 3.95, "c": 4.053}, "sites": [["Hf", "1a", 0, 0, 0], ["Cu", "1d", 0.5, 0, 0.5], ["Ga", "1f", 0.5, 0.5, 0], ["Al", "1g", 0, 0.5, 0.5]], "relaxed_in": "r²SCAN", "starting_structure": "a calculated one from the Alexandria database"}, "ground_state": {"method": "r²SCAN", "program": "dft", "energy_above_hull_meV_per_atom": 53, "magnetic_order": "none"}, "notes_on_the_results": {"notes": ["The free electrons' plasma energy is 5.28 eV (5.3 along a, 5.7 along b and 4.9 along c). The plasmon is given for light polarised along b, where the crystal conducts best. That polarisation's ε₁ first rises through zero at 1.51 eV, but with an ε₂ of 17 that is too damped to count as a plasmon. The lowest zero that is sharp, or has little loss, is the plasmon at 16.40 eV.", "Up to 8 eV, the mean ε₂ of the transitions between bands has a local peak of 20 at 2.6 eV. For light polarised along b, the ε₂ of the transitions between bands is already over 1 at 0.3 eV, the lowest energy that is looked at, so no onset is given. A clear window, in which it stays under 1 just above the plasmon, is looked for only where the plasmon lies under 5 eV.", "At 633 nm, by axis, ε is 2.4 + 24i along a, 1.1 + 15i along b and 9.5 + 14i along c. Depending on the polarisation, it reflects 55% along a, 48% along b and 43% along c, a contrast of 12 points.", "The absorption of a small sphere of it in water has no strong, clear peak between 0.5 and 5 eV, but rises to 43 μm² per μm³ by 5 eV. The sphere's plasmon needs ε₁ near −3.5 and a small ε₂.", "From 2.71 eV to 4.82 eV, ε₁ is negative for one polarisation and positive for another, and that is the widest of several such stretches. But to count as hyperbolic it has to be larger in size than ε₂ in both, and no such range is 0.05 eV wide. Within that stretch it comes nearest at 4.40 eV, where ε is 1.8 + 11i along a, 0.50 + 13i along b and −2.5 + 9.7i along c."]}, "run_times": {"this_property": ["r²SCAN single point with independent-particle optics (4 atoms, 896 k-points, 448-point k-mesh for the optics, 57 bands, k·p interpolation between the k-points): 45 s on 4 vCPUs (AMD EPYC)."]}}